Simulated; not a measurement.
{"material": "amorphous Ge₀.₈Si₀.₂O₂ on 4H-SiC", "family": "amorphous insulators on GaN and silicon carbide", "design": {"channel": "4H-SiC", "host": "Ge", "guest": "Si", "share": 0.2, "nitrogen": 0}, "what": "one cell of amorphous Ge₀.₈Si₀.₂O₂", "formula": "Ge32O80Si8", "method": "Quenched from the melt with the learned potential PET-MAD, which also gave the vibrations, and relaxed with its cell in r²SCAN (our DFT code). The gap with vibrations is from one snapshot, so its difference from the gap at rest is noisy. A gap is at Γ. It passes over one filled level for every 20 anions, and up to as many empty ones that are spread over fewer than ten atoms. The optical permittivity is from r²SCAN in VASP.", "check_against_measurements": {"summary": "Barriers for holes were compared with 18 photoemission values from three groups, mostly of simple oxides on GaN. A change of insulator within one group's values was 0.63 eV off, against 1.03 eV for predicting no change, but among the metal oxides alone it was hardly better than predicting no change. Barriers for electrons failed the same check (1.6 eV off, no better than no change), and oxynitrides, the interface's own dipole and the other properties are unchecked.", "properties": {"barrier for holes": {"bar": "missed, with an error in a change of 0.63 eV, where 0.5 was allowed and predicting no change gives 1.03", "least_change_taken_as_resolved": "0.65 eV"}}, "failed": {"barrier for electrons": "an error in a change of 1.63 eV, against a bar of 0.50 and 1.60 for predicting no change"}}, "known_limit": "Against 12 measured cases on GaN and SiC, ten of this method's conduction edges were within about 0.8 eV, as often high as low. MgO's was about 3 eV too low, and that of an oxide of Al and Ti 1.5 eV too high. So a change in the barrier for electrons between insulators was no better than predicting none.", "caveats": ["By our own rule, a cell is partly crystallised if its cations' strongest Bragg peak is over half a perfect crystal's. Glassy ones have 0.15 to 0.4 of it, and some lie between.", "The hybrid's gaps of these glasses can miss those of real films by about 2 eV either way. Silica's is 9.9 eV against a measured 8.9 (Afanas'ev and Stesmans, 2000), and MgO's barriers on GaN are 2.3 eV for holes and 0.1 for electrons, against a measured 1.2 and 2.8 (Supardan and colleagues, 2019)."], "quench_ps": 14.1, "partly_crystallised": false, "density_g_cm3": 3.155, "optical_permittivity_zz": 2.361, "gap_ev": {"r2scan": 3.625, "hse06": 4.808, "dielectric_dependent_pbe0": 7.409, "dielectric_dependent_pbe0_with_vibrations": 6.795}, "cations": {"Ge": {"anions_around": 4.094, "median_bond_angstrom": 1.747}, "Si": {"anions_around": 4.0, "median_bond_angstrom": 1.622}}, "largest_force_left_ev_angstrom": 0.059, "structure_from_learned_potential": {"lattice_angstrom": [[12.677, 0.0, 0.0], [0.0, 12.677, 0.0], [0.0, 0.0, 12.677]], "sites_fractional": [["Ge", 0.9449, 0.0862, 0.5231], ["O", 0.4598, 0.9835, 0.7349], ["Ge", 0.9211, 0.4107, 0.4415], ["O", 0.9905, 0.1963, 0.5942], ["O", 0.8723, 0.319, 0.1492], ["O", 0.06, 0.9942, 0.928], ["O", 0.8655, 0.5107, 0.3626], ["Ge", 0.4542, 0.7577, 0.72], ["O", 0.5302, 0.2022, 0.0228], ["Ge", 0.8104, 0.8553, 0.2739], ["O", 0.1112, 0.3371, 0.0443], ["O", 0.5233, 0.4093, 0.4048], ["O", 0.2555, 0.0547, 0.8133], ["O", 0.1153, 0.544, 0.0585], ["Si", 0.7147, 0.7742, 0.0513], ["O", 0.4753, 0.1533, 0.2219], ["O", 0.2073, 0.6517, 0.225], ["O", 0.2409, 0.8733, 0.9458], ["O", 0.572, 0.0487, 0.5767], ["O", 0.7367, 0.8352, 0.1616], ["O", 0.8942, 0.2917, 0.3815], ["O", 0.4209, 0.1922, 0.8292], ["O", 0.935, 0.112, 0.7838], ["O", 0.1758, 0.6631, 0.8003], ["O", 0.4219, 0.5967, 0.9975], ["Ge", 0.3475, 0.9159, 0.0243], ["Si", 0.218, 0.0478, 0.1883], ["O", 0.0561, 0.432, 0.4581], ["Ge", 0.0325, 0.955, 0.3293], ["Ge", 0.7839, 0.5596, 0.007], ["Si", 0.5358, 0.3735, 0.5277], ["O", 0.5275, 0.2479, 0.5389], ["Si", 0.4364, 0.3976, 0.3114], ["O", 0.1245, 0.4579, 0.8685], ["O", 0.4883, 0.7567, 0.8542], ["O", 0.8943, 0.4947, 0.9481], ["Ge", 0.3809, 0.168, 0.3224], ["Ge", 0.109, 0.5485, 0.7663], ["O", 0.9011, 0.7727, 0.5867], ["O", 0.6139, 0.2985, 0.8096], ["O", 0.4802, 0.3728, 0.1934], ["Ge", 0.7476, 0.0741, 0.3762], ["Ge", 0.9201, 0.2258, 0.7109], ["O", 0.1454, 0.4723, 0.2569], ["Si", 0.1584, 0.4418, 0.9915], ["O", 0.5002, 0.3961, 0.9431], ["O", 0.1291, 0.9703, 0.2367], ["O", 0.1246, 0.8789, 0.7538], ["Ge", 0.2495, 0.5503, 0.3131], ["O", 0.7225, 0.9209, 0.6068], ["Ge", 0.594, 0.9561, 0.6772], ["O", 0.9299, 0.9165, 0.246], ["O", 0.325, 0.8061, 0.6988], ["O", 0.9966, 0.6231, 0.2165], ["Ge", 0.1953, 0.769, 0.7132], ["Ge", 0.7603, 0.939, 0.8653], ["Ge", 0.5365, 0.253, 0.1505], ["Si", 0.1109, 0.5739, 0.1817], ["Ge", 0.0208, 0.7753, 0.522], ["Ge", 0.3951, 0.055, 0.8289], ["O", 0.4469, 0.632, 0.6632], ["O", 0.972, 0.1822, 0.9995], ["Ge", 0.8467, 0.8898, 0.6453], ["Ge", 0.6478, 0.4287, 0.8611], ["Ge", 0.7496, 0.3599, 0.101], ["O", 0.8134, 0.1069, 0.4922], ["O", 0.7388, 0.9365, 0.3585], ["O", 0.5731, 0.4989, 0.7624], ["O", 0.8415, 0.735, 0.3405], ["O", 0.0171, 0.0687, 0.4063], ["O", 0.261, 0.1165, 0.2864], ["O", 0.7877, 0.2442, 0.6723], ["O", 0.028, 0.2034, 0.2196], ["O", 0.7012, 0.8523, 0.9528], ["O", 0.4243, 0.0062, 0.9554], ["O", 0.7226, 0.3505, 0.9666], ["O", 0.0149, 0.6437, 0.4546], ["O", 0.7723, 0.4426, 0.7614], ["O", 0.2305, 0.5758, 0.4473], ["Ge", 0.7605, 0.3735, 0.636], ["O", 0.812, 0.6909, 0.0337], ["O", 0.4172, 0.8057, 0.0629], ["Si", 0.5394, 0.1301, 0.4893], ["Si", 0.4617, 0.5127, 0.7052], ["O", 0.6608, 0.0011, 0.795], ["O", 0.8327, 0.0192, 0.952], ["O", 0.3773, 0.5104, 0.3], ["O", 0.9529, 0.9695, 0.5968], ["O", 0.9711, 0.5564, 0.7522], ["O", 0.426, 0.1032, 0.4339], ["O", 0.6692, 0.2785, 0.178], ["O", 0.5531, 0.8231, 0.6535], ["O", 0.6551, 0.4092, 0.561], ["O", 0.6785, 0.5528, 0.9198], ["O", 0.4522, 0.4336, 0.6038], ["O", 0.7551, 0.497, 0.1269], ["O", 0.0624, 0.8506, 0.4165], ["Ge", 0.5169, 0.2587, 0.8986], ["Ge", 0.3922, 0.4837, 0.9285], ["O", 0.1301, 0.7311, 0.5944], ["O", 0.1767, 0.124, 0.0923], ["O", 0.367, 0.4903, 0.7927], ["O", 0.2857, 0.4304, 0.9957], ["Ge", 0.1717, 0.9557, 0.8591], ["O", 0.605, 0.7083, 0.056], ["Ge", 0.072, 0.2137, 0.0885], ["Ge", 0.9517, 0.0764, 0.9157], ["Ge", 0.898, 0.2348, 0.2547], ["Ge", 0.9265, 0.6291, 0.3345], ["O", 0.1509, 0.5112, 0.6396], ["O", 0.3571, 0.3029, 0.3466], ["O", 0.9634, 0.3341, 0.7854], ["O", 0.8538, 0.8759, 0.7831], ["O", 0.3093, 0.9735, 0.1421], ["Ge", 0.4871, 0.7169, 0.9851], ["O", 0.6257, 0.1329, 0.3925], ["O", 0.8725, 0.4203, 0.5698], ["Ge", 0.1147, 0.5436, 0.5119], ["Ge", 0.9034, 0.4551, 0.8172], ["O", 0.8163, 0.1245, 0.2663]]}, "structure_after_r2scan": {"lattice_angstrom": [[12.791, 0.074, 0.027], [0.074, 12.799, -0.0], [0.027, -0.0, 12.311]], "sites_fractional": [["Ge", 0.945, 0.085, 0.5269], ["O", 0.4614, 0.985, 0.7315], ["Ge", 0.9207, 0.4137, 0.4369], ["O", 0.9914, 0.1933, 0.5992], ["O", 0.8685, 0.3153, 0.1465], ["O", 0.0595, 0.9985, 0.9278], ["O", 0.8678, 0.5145, 0.3562], ["Ge", 0.4552, 0.7574, 0.719], ["O", 0.5385, 0.1979, 0.0145], ["Ge", 0.8126, 0.8569, 0.276], ["O", 0.1122, 0.3363, 0.0415], ["O", 0.5256, 0.4044, 0.3958], ["O", 0.2562, 0.0541, 0.8121], ["O", 0.113, 0.5439, 0.0489], ["Si", 0.7104, 0.7708, 0.058], ["O", 0.4701, 0.1514, 0.2182], ["O", 0.2101, 0.6521, 0.2147], ["O", 0.2383, 0.8771, 0.9521], ["O", 0.5819, 0.051, 0.5777], ["O", 0.7319, 0.8381, 0.1669], ["O", 0.8891, 0.2941, 0.3827], ["O", 0.4188, 0.1911, 0.8259], ["O", 0.9177, 0.1137, 0.7889], ["O", 0.17, 0.6626, 0.8028], ["O", 0.4245, 0.5934, 0.0026], ["Ge", 0.3473, 0.9152, 0.0284], ["Si", 0.2195, 0.0507, 0.1918], ["O", 0.0552, 0.4308, 0.4504], ["Ge", 0.0311, 0.9549, 0.3263], ["Ge", 0.7769, 0.5557, 0.016], ["Si", 0.5402, 0.3746, 0.5232], ["O", 0.5361, 0.2506, 0.5411], ["Si", 0.4362, 0.3955, 0.3034], ["O", 0.1292, 0.4516, 0.8604], ["O", 0.4935, 0.7518, 0.8556], ["O", 0.8887, 0.494, 0.9553], ["Ge", 0.3798, 0.17, 0.3245], ["Ge", 0.1053, 0.5493, 0.7657], ["O", 0.9071, 0.7715, 0.5912], ["O", 0.6113, 0.3031, 0.8], ["O", 0.478, 0.3674, 0.1821], ["Ge", 0.7505, 0.0755, 0.3784], ["Ge", 0.9158, 0.2279, 0.7144], ["O", 0.1483, 0.4758, 0.2501], ["Si", 0.1596, 0.4394, 0.9877], ["O", 0.4972, 0.3928, 0.9415], ["O", 0.1275, 0.9748, 0.2326], ["O", 0.1258, 0.8791, 0.7549], ["Ge", 0.2534, 0.5512, 0.3041], ["O", 0.7243, 0.9132, 0.6095], ["Ge", 0.5965, 0.9542, 0.678], ["O", 0.9304, 0.915, 0.2409], ["O", 0.3251, 0.8044, 0.709], ["O", 0.0002, 0.628, 0.2117], ["Ge", 0.196, 0.7684, 0.7161], ["Ge", 0.7604, 0.9376, 0.8722], ["Ge", 0.5368, 0.2469, 0.1464], ["Si", 0.1124, 0.5771, 0.1745], ["Ge", 0.0247, 0.7753, 0.5224], ["Ge", 0.3945, 0.0547, 0.8277], ["O", 0.448, 0.6347, 0.6568], ["O", 0.9723, 0.1807, 0.0035], ["Ge", 0.849, 0.8876, 0.6483], ["Ge", 0.6447, 0.4299, 0.8609], ["Ge", 0.7444, 0.3548, 0.1034], ["O", 0.814, 0.1079, 0.4982], ["O", 0.7461, 0.9388, 0.3659], ["O", 0.5721, 0.5036, 0.7616], ["O", 0.8449, 0.7375, 0.3428], ["O", 0.0145, 0.0675, 0.4053], ["O", 0.2603, 0.1165, 0.2953], ["O", 0.7874, 0.2505, 0.6684], ["O", 0.0302, 0.2084, 0.223], ["O", 0.7022, 0.8443, 0.9532], ["O", 0.4237, 0.0032, 0.9566], ["O", 0.7183, 0.349, 0.9649], ["O", 0.0175, 0.6438, 0.4528], ["O", 0.7701, 0.4462, 0.7622], ["O", 0.231, 0.5732, 0.4421], ["Ge", 0.761, 0.3791, 0.6326], ["O", 0.8051, 0.6844, 0.0481], ["O", 0.4117, 0.8022, 0.0669], ["Si", 0.5448, 0.1333, 0.4907], ["Si", 0.4626, 0.5167, 0.7013], ["O", 0.6598, 0.9981, 0.8006], ["O", 0.8317, 0.0152, 0.9634], ["O", 0.3796, 0.5087, 0.2911], ["O", 0.9528, 0.9669, 0.5979], ["O", 0.9683, 0.5568, 0.7563], ["O", 0.4301, 0.1094, 0.4392], ["O", 0.6664, 0.2718, 0.1815], ["O", 0.5515, 0.8244, 0.651], ["O", 0.6576, 0.414, 0.5537], ["O", 0.6731, 0.5511, 0.9259], ["O", 0.4557, 0.4362, 0.5988], ["O", 0.7461, 0.4893, 0.136], ["O", 0.0616, 0.8486, 0.4117], ["Ge", 0.5167, 0.2587, 0.8902], ["Ge", 0.3921, 0.4835, 0.9298], ["O", 0.137, 0.7344, 0.591], ["O", 0.182, 0.1284, 0.093], ["O", 0.3678, 0.4955, 0.7905], ["O", 0.2857, 0.4311, 0.9972], ["Ge", 0.1718, 0.9579, 0.8603], ["O", 0.6009, 0.709, 0.0654], ["Ge", 0.075, 0.2147, 0.0883], ["Ge", 0.9469, 0.0744, 0.9212], ["Ge", 0.8987, 0.2334, 0.2546], ["Ge", 0.9287, 0.6318, 0.3317], ["O", 0.1471, 0.5123, 0.6359], ["O", 0.3563, 0.3047, 0.3433], ["O", 0.959, 0.335, 0.79], ["O", 0.8577, 0.8784, 0.79], ["O", 0.3127, 0.9765, 0.1487], ["Ge", 0.4855, 0.7138, 0.9904], ["O", 0.6284, 0.134, 0.3887], ["O", 0.8732, 0.427, 0.5691], ["Ge", 0.1141, 0.5409, 0.5038], ["Ge", 0.8999, 0.4562, 0.8205], ["O", 0.8219, 0.1222, 0.2662]]}, "run_times": ["r²SCAN and HSE06 on the channel's crystal in our DFT code (8 atoms): 8 s on 16 vCPUs (Intel Xeon).", "melt, quench and vibrations of the glass with PET-MAD, 6 runs (120 atoms): 2,340 to 3,196 s each on 4 vCPUs (AMD EPYC).", "r²SCAN relaxation of the glass in our DFT code, 6 runs (120 atoms): 107 to 389 s each on 16 vCPUs (AMD EPYC, Intel Xeon).", "levels of the glass in our DFT code, once with HSE06 and twice with dielectric-dependent PBE0, 6 runs (120 atoms): 426 to 855 s each on 16 vCPUs (AMD EPYC, Intel Xeon).", "melt and quench of the insulator on the channel with PET-MAD, 10 runs (285 atoms): 647 to 4,274 s each on 16 vCPUs (AMD EPYC, Intel Xeon).", "r²SCAN relaxation of the stack in our DFT code, 10 runs (381 atoms): 244 to 818 s each on 16 vCPUs (Intel Xeon)."]}